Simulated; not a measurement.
{"formula": "La2Mg5", "space_group": "Ibam", "property": "optical response and colour of a metal", "method": {"name": "r²SCAN", "program": "dft", "known_error": "In our tests on 21 metals, its reflectance near 633 nm missed the measured one by 4 percentage points in the median, but by 19 to 28 in copper, TiN and AuAl₂, and in an earlier test by 38 in VN."}, "notes": ["The spectrum is that of independent particles, without local fields or spin–orbit coupling. The free electrons' damping isn't calculated, but taken as 0.1 eV. The transitions between bands are smeared by 0.1 eV, and their lifetimes, which would smooth peaks and dips, are left out.", "A reflectance is a flat surface's at normal incidence, and the colour is that of its mirror reflection in daylight. They and ε are means over polarisations. The film is free-standing and has that mean ε, and the sunlight is AM1.5G. The sphere is far smaller than the wavelength, and a value for a range is a mean over photon energy.", "r²SCAN misplaces the f levels of La, so the transitions from or to them are unreliable.", "The lowest plasmon is taken as the first energy at which ε₁ rises through zero with an ε₂ under 2, or under 5 if that zero is sharp. The strongest peak of energy loss can lie far higher. Over 8 eV ε₁ often grazes zero, so the plasmon can be many eV wide, and another zero could have counted. Its energy hasn't been tested against measurement."], "structure": {"cell": {"a": 7.471, "b": 14.735, "c": 7.258}, "sites": [["La", "8j", 0.2072, 0.3901, 0], ["Mg", "4a", 0, 0, 0.25], ["Mg", "8g", 0, 0.2363, 0.25], ["Mg", "8j", 0.2442, 0.1297, 0]], "relaxed_in": "r²SCAN", "starting_structure": "a calculated one from the Alexandria database"}, "values": {"unscreened_plasma_energy_of_free_electrons_eV": 1.87, "least_unscreened_plasma_energy_over_polarisations_eV": 1.78, "polarisation_of_plasmon_and_onset": "none, as they are those of the mean ε", "lowest_plasmon_eV": 10.49, "interband_onset_eV": null, "reflectance_percent": {"450 nm": 59, "550 nm": 62, "633 nm": 64, "650 nm": 63}, "permittivity_at_633_nm": {"ε1": -9.2, "ε2": 21}, "interband_ε2": {"0.5 eV": 79, "0.75 eV": 51, "1 eV": 31, "1.25 eV": 24, "1.5 eV": 25, "2 eV": 20, "3 eV": 6.7, "5 eV": 4.4}, "plasmonic_quality_−ε1/ε2_at_633_nm": 0.44, "colour_CIELAB": {"L*": 83, "a*": 1, "b*": 2, "C*": 2}, "sunlight_absorbed_by_an_opaque_piece_percent": 39, "daylight_through_a_10_nm_film_percent": 27, "width_of_hyperbolic_range_eV": 0.0, "absorption_of_a_small_sphere_in_water_um2_per_um3": {"400 to 700 nm": 22, "700 to 1350 nm": 5.5}, "mean_interband_ε2_from_800_to_2500_nm": 39}, "ground_state": {"method": "r²SCAN", "program": "dft", "energy_above_hull_meV_per_atom": 91, "magnetic_order": "none"}, "notes_on_the_results": {"notes": ["The free electrons' plasma energy is 1.87 eV (1.9 along a, 1.9 along b and 1.8 along c). The mean ε₁ first rises through zero at 1.35 eV, but with an ε₂ of 23 that is too damped to count as a plasmon. The lowest zero that is sharp, or has little loss, is the plasmon at 10.49 eV.", "Up to 8 eV, the mean ε₂ of the transitions between bands has a local peak of 9.1 at 3.8 eV. It is already over 1 at 0.3 eV, the lowest energy that is looked at, so no onset is given. A clear window, in which it stays under 1 just above the plasmon, is looked for only where the plasmon lies under 5 eV.", "At 633 nm, depending on the polarisation, it reflects 67% along a, 64% along b and 62% along c, a contrast of 5 points.", "Between 0.5 and 5 eV, a small sphere of it in water absorbs with its most prominent peak at 3.24 eV, where its cross-section for each volume is 65 μm² per μm³ and ε is −4.0 + 4.8i for the polarisation that absorbs most. By 5 eV that cross-section has risen further, to 120. The sphere's plasmon needs ε₁ near −3.5 and a small ε₂.", "From 0.3 eV, the lowest energy that is looked at, to 0.56 eV, ε₁ is negative for one polarisation and positive for another, and that is the widest of several such stretches. But to count as hyperbolic it has to be larger in size than ε₂ in both, and no such range is 0.05 eV wide. Within that stretch it comes nearest at 0.44 eV, where ε is −12 + 85i along a, 5.9 + 85i along b and 1.1 + 95i along c."]}, "run_times": {"this_property": ["r²SCAN single point with independent-particle optics (14 atoms, 147 k-points, 230 bands, k·p interpolation between the k-points): 4.9 min on 4 vCPUs (AMD EPYC)."]}}